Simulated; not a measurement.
{"formula": "BaPtSnSi2", "space_group": "I4mm", "property": "optical response and colour of a metal", "method": {"name": "r²SCAN", "program": "dft", "known_error": "In our tests on 21 metals, its reflectance near 633 nm missed the measured one by 4 percentage points in the median, but by 19 to 28 in copper, TiN and AuAl₂, and in an earlier test by 38 in VN."}, "notes": ["The spectrum is that of independent particles, without local fields or spin–orbit coupling. The free electrons' damping isn't calculated, but taken as 0.1 eV. The transitions between bands are smeared by 0.1 eV, and their lifetimes, which would smooth peaks and dips, are left out.", "A reflectance is a flat surface's at normal incidence, and the colour is that of its mirror reflection in daylight. They and ε are means over polarisations. The film is free-standing and has that mean ε, and the sunlight is AM1.5G. The sphere is far smaller than the wavelength, and a value for a range is a mean over photon energy. The dip is the lowest clear local minimum from 390 to 750 nm, and its place is only rough.", "The lowest plasmon is taken as the first energy at which ε₁ rises through zero with an ε₂ under 2, or under 5 if that zero is sharp. The strongest peak of energy loss can lie far higher. Over 8 eV ε₁ often grazes zero, so the plasmon can be many eV wide, and another zero could have counted. Its energy hasn't been tested against measurement."], "values": {"unscreened_plasma_energy_of_free_electrons_eV": 4.78, "least_unscreened_plasma_energy_over_polarisations_eV": 3.71, "polarisation_of_plasmon_and_onset": "across c", "lowest_plasmon_eV": 13.07, "interband_onset_eV": null, "reflectance_percent": {"450 nm": 52, "550 nm": 50, "633 nm": 47, "650 nm": 47}, "permittivity_at_633_nm": {"ε1": 4.9, "ε2": 16}, "dip_in_reflectance": {"wavelength_nm": 660, "reflectance_percent": 46}, "interband_ε2": {"0.5 eV": 45, "0.75 eV": 28, "1 eV": 26, "1.25 eV": 25, "1.5 eV": 15, "2 eV": 16, "3 eV": 15, "5 eV": 7.8}, "colour_CIELAB": {"L*": 76, "a*": 0, "b*": -2, "C*": 2}, "sunlight_absorbed_by_an_opaque_piece_percent": 44, "daylight_through_a_10_nm_film_percent": 26, "width_of_hyperbolic_range_eV": 0.0, "absorption_of_a_small_sphere_in_water_um2_per_um3": {"400 to 700 nm": 14, "700 to 1350 nm": 6.3}, "mean_interband_ε2_from_800_to_2500_nm": 26}, "structure": {"cell": {"a": 4.598, "c": 10.534}, "sites": [["Ba", "2a", 0, 0, 0], ["Pt", "2a", 0, 0, 0.3395], ["Sn", "2a", 0, 0, 0.6042], ["Si", "4b", 0, 0.5, 0.2541]], "relaxed_in": "r²SCAN", "starting_structure": "a calculated one from the Open Quantum Materials Database"}, "ground_state": {"method": "r²SCAN", "program": "dft", "energy_above_hull_meV_per_atom": 95, "magnetic_order": "none"}, "notes_on_the_results": {"notes": ["The free electrons' plasma energy is 4.78 eV (5.2 across c and 3.7 along c). The plasmon is given for light polarised across c, where the crystal conducts best. That polarisation's ε₁ first rises through zero at 1.87 eV, but with an ε₂ of 14 that is too damped to count as a plasmon. The lowest zero that is sharp, or has little loss, is the plasmon at 13.07 eV.", "Up to 8 eV, the mean ε₂ of the transitions between bands has a local peak of 18 at 2.7 eV. For light polarised across c, the ε₂ of the transitions between bands is already over 1 at 0.3 eV, the lowest energy that is looked at, so no onset is given. A clear window, in which it stays under 1 just above the plasmon, is looked for only where the plasmon lies under 5 eV.", "At 633 nm, depending on the polarisation, it reflects 49% across c and 44% along c, a contrast of 4 points by the unrounded values.", "The absorption of a small sphere of it in water has no strong, clear peak between 0.5 and 5 eV, but rises to 65 μm² per μm³ by 5 eV. The sphere's plasmon needs ε₁ near −3.5 and a small ε₂.", "From 0.93 eV to 1.86 eV, ε₁ is negative for one polarisation and positive for another, and that is the widest of several such stretches. But to count as hyperbolic it has to be larger in size than ε₂ in both, and no such range is 0.05 eV wide. Within that stretch it comes nearest at 1.48 eV, where ε is −14 + 18i across c and 10 + 11i along c."]}, "run_times": {"this_property": ["r²SCAN single point with independent-particle optics (5 atoms, 512 k-points, 68 bands, k·p interpolation between the k-points): 44 s on 4 vCPUs (AMD EPYC)."]}}